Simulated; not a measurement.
{"formula": "SrO2", "space_group": "Pnma", "property": "thermal expansion", "method": {"name": "harmonic phonons by finite displacements in r²SCAN", "program": "Our DFT code for the forces and phonopy 4.13 for the interpolation, with our own scripts for the force constants and sums", "known_error": "In our tests of r²SCAN, 11 of 136 crystals with a measured structure had an imaginary mode, and in 7 crystals whose lowest mode was at 20i to 73i cm⁻¹, VASP's lay within 9 cm⁻¹ of it."}, "notes": ["Wavevectors q are in the reciprocal axes of the conventional cell.", "The remaining notes are on the crystal's structure and ground state.", "The crystal's structure is within 0.1 Å of space group Immm.", "The gap in r²SCAN is typically 20 to 30% too narrow, by our tests."], "caution": "The crystal's structure or ground state is in some doubt; see the notes after the results.", "values": {"mean_linear_expansion_at_300_K_1e-6_per_K": null}, "structure": {"cell": {"a": 8.462, "b": 4.896, "c": 4.402}, "sites": [["Sr", "4c", 0.125, 0.25, 0.2427], ["O", "4c", 0.3705, 0.25, 0.574], ["O", "4c", 0.3798, 0.25, 0.9135]], "relaxed_in": "r²SCAN", "starting_structure": "a calculated one from the Materials Project"}, "ground_state": {"method": "r²SCAN", "program": "our DFT code", "energy_above_hull_meV_per_atom": 23, "magnetic_order": "none"}, "notes_on_the_results": {"notes": ["No expansion was calculated, since the quasi-harmonic approximation needs every phonon to be real.", "There are imaginary modes at 1 of the 9 wavevectors that were calculated. The lowest calculated mode is 26i cm⁻¹ at q = (1/2, 0, 0). It has 68% of its kinetic energy on Sr and 32% on O, and moves the atoms mostly along c. O moves furthest. So the crystal would distort at 0 K, unless zero-point motion prevents it. Heat can make such a structure stable, which harmonic phonons can't show.", "The remaining notes are on the crystal's structure and ground state.", "The crystal's relaxation moved far from the starting structure.", "The crystal lies 23 meV per atom above another structure of this formula, one from OQMD in space group C2/c.", "Another structure of this formula, a measured one (COD 1010114) in space group I4/mmm, lies 13 meV per atom below the crystal."]}, "run_times": {"this_property": ["Our DFT code, r²SCAN single point, 13 runs (12 atoms, 128 k-points): 13 to 20 s each on 4 vCPUs (AMD EPYC), summing to 3.8 min.", "Our DFT code, r²SCAN single point, 56 runs: from 10 s (24 atoms, 64 k-points) to 39 s (48 atoms, 32 k-points) on 16 vCPUs (AMD EPYC), summing to 16 min.", "Our DFT code, r²SCAN DFPT permittivity and Born charges with their ground state (12 atoms, 72 k-points, further k-points of its own for the field's response): 10 s on 16 vCPUs (AMD EPYC).", "phonopy, phonon spectrum and thermal properties from given force constants (12 atoms): 3 s on 4 vCPUs (AMD EPYC).", "phonopy, phonon density of states from given force constants (12 atoms): 2 s on 4 vCPUs (AMD EPYC).", "Together these used 4.7 vCPU-hours."]}}